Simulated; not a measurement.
{"material": "Mo(110) on SrO(110) (rock salt structure)", "family": "metal films on oxides and halides", "design": {"metal": "Mo(110)", "substrate": "SrO(110)"}, "interface": "Mo(110) on SrO(110) (rock salt structure)", "metal_structure": "bcc", "model": "A clean film on a clean face, at 0 K. It is strained to a common cell with at least six of its atoms to a layer, and never to a smaller one or a multiple of that, even where the two lattices match, so it usually meets the face at many different sites. The work of adhesion is the work to part them, or twice the metal's surface energy if that is less. The contact angle follows from it by the Young–Dupré equation.", "method": "r²SCAN+rVV10 with PAW at 450 eV, in the DFT code. The learned potential PET-MAD searched for the face's reconstruction and the film's placing, and DFT relaxed the lowest that it found, with the ceramic's lower half held and the film's outer layers rigid. There is no dipole correction. Each material's crystal and surface energy, and an insulator's band edges, were calculated once beforehand, and aren't among this design's timed runs.", "check_against_measurements": {"summary": "The work of adhesion was compared with published wetting, mostly read at second hand (Harding 1970, Ogino 1973, Li 1992, Gladkikh 2015, and others). Nearly all is of liquid drops, whose works were divided by 0.78, the median ratio of the liquids' measured tensions to the calculated surface energies. On 46 pairs, changes were 0.73 J/m² off, against 0.84 for predicting none, but changes of substrate alone were no better than predicting none, and Fe, Co and Ni on silica came out about 1 J/m² too low. So the least change is supported only for a change of metal. A single contact angle, fitted to all pairs, does better, at 0.60. Pairs that reacted in the laboratory were left out, though some are allowed here, such as Ti on MgO. The angle was not scored, and the height and the barrier are unchecked. Three pairs that were found later, on Y₂O₃ and BaTiO₃, were missed by 0.4 to 0.6 J/m², and leave those figures nearly as they are. Only 16 of the listed crystals were compared, so the rest are unchecked, as are films of Sb, Bi and compounds.", "properties": {"work of adhesion": {"bar": "missed, with an error in a change of 0.73 J/m² where at most 0.45 was allowed, and 73% of signs right where 80% were needed", "least_change_taken_as_resolved": "0.8 J/m²"}}, "failed": {"a work of adhesion's change between two substrates": "an error in a change of 0.68 J/m², against a bar of 0.45 and 0.60 for predicting no change"}}, "warnings": ["A barrier below about 1 eV may be no barrier at all, since r²SCAN's Fermi level stops near its own conduction edge, which lies up to 0.8 eV below HSE06's."], "work_of_adhesion_J_per_m2": 1.78, "work_to_part_J_per_m2": 1.78, "work_to_part_before_sides_relax_J_per_m2": 2.69, "work_to_part_by_PET_MAD_J_per_m2": 1.44, "given_back_as_sides_relax_J_per_m2": {"film": 0.59, "ceramic": 0.31}, "contact_angle_degrees": 118, "metal_surface_energy_J_per_m2": 3.37, "ceramic_surface_energy_mean_of_both_faces_J_per_m2": 1.51, "first_layer_above_highest_ceramic_atom_angstrom": 2.1, "first_layer_to_nearest_ceramic_atom": {"Mo–O": {"least_angstrom": 2.05, "mean_angstrom": 2.95, "film_atoms": 8, "film_atoms_near_the_least": 4, "near_means_within_angstrom": 0.35}, "Mo–Sr": {"least_angstrom": 2.81, "mean_angstrom": 3.24, "film_atoms": 8, "film_atoms_near_the_least": 4, "near_means_within_angstrom": 0.35}}, "in_the_top_angstrom_of_a_cell_of_the_bare_face": "1 Sr and 1 O", "area_angstrom2": 56.1, "film_principal_strains": [0.0014, 0.0014], "angle_as_laid_between_film_shortest_in_plane_bond_and_face_shortest_repeat_degrees": 0.0, "k_mesh": [4, 3, 1], "electron_barrier_with_HSE06_edges_eV": 0.87, "ceramic_HSE06_gap_on_its_mesh_eV": 4.79, "barrier_range_over_the_middle_atoms_eV": 0.59, "barrier_definition": "The bulk's HSE06 conduction edge, lined up on the electrostatic potential at the slab's middle atoms, less the slab's r²SCAN+rVV10 Fermi level. The range is the span of those atoms' line-ups. That span is between single sites of a thin, relaxed slab, and isn't the mean's error. In 173 test designs the innermost atoms alone moved the mean by at most about 0.25 eV.", "bulk_HSE06_and_r2SCAN_edges_seconds_on_16_CPUs": 6, "structure_relaxed_by_PET_MAD": {"cell_angstrom": [[3.635, 5.14, 0.0], [-7.269, 5.14, 0.0], [0.0, 0.0, 27.262]], "elements": ["O", "O", "O", "Sr", "Sr", "Sr", "O", "O", "O", "Sr", "Sr", "Sr", "O", "O", "O", "Sr", "Sr", "Sr", "O", "O", "O", "Sr", "Sr", "Sr", "O", "O", "O", "Sr", "Sr", "Sr", "Mo", "Mo", "Mo", "Mo", "Mo", "Mo", "Mo", "Mo", "Mo", "Mo", "Mo", "Mo", "Mo", "Mo", "Mo", "Mo", "Mo", "Mo", "Mo", "Mo", "Mo", "Mo", "Mo", "Mo", "Mo", "Mo", "Mo", "Mo", "Mo", "Mo", "Mo", "Mo"], "positions_angstrom": [[-3.635, 7.71, 5.587], [-0.0, 2.57, 5.587], [-0.0, 7.71, 5.587], [-3.636, 5.14, 5.5], [3.634, 5.14, 5.5], [-0.001, 5.14, 5.5], [-1.818, 5.14, 7.137], [-5.453, 5.14, 7.137], [1.816, 5.14, 7.137], [-1.818, 7.71, 7.178], [1.817, 2.57, 7.178], [-1.818, 2.57, 7.178], [-3.635, 7.71, 9.046], [0.0, 2.57, 9.046], [-3.635, 2.57, 9.046], [-3.635, 5.14, 9.046], [0.0, 0.0, 9.046], [-0.0, 5.14, 9.046], [-1.819, 5.139, 10.857], [-5.445, 5.089, 10.817], [1.808, 5.188, 10.816], [-1.847, 7.693, 10.879], [1.818, 2.573, 10.837], [-1.788, 2.59, 10.879], [-3.79, 7.688, 12.682], [0.147, 2.601, 12.681], [-3.639, 2.571, 13.038], [-3.658, 5.067, 12.542], [0.002, 0.003, 12.504], [0.024, 5.212, 12.542], [1.33, 7.624, 14.922], [2.237, 5.106, 15.27], [-2.235, 10.311, 15.272], [-1.331, 7.796, 14.919], [-0.496, 5.05, 15.33], [3.907, 7.725, 14.67], [-3.912, 7.7, 14.671], [0.494, 10.365, 15.331], [2.313, 8.935, 17.292], [3.154, 6.44, 17.278], [-1.404, 11.608, 17.278], [-0.425, 8.956, 17.289], [0.432, 6.459, 17.288], [1.41, 3.807, 17.277], [-3.148, 8.976, 17.277], [-2.308, 6.481, 17.292], [1.363, 7.705, 19.539], [2.272, 5.135, 19.539], [-2.271, 10.276, 19.539], [-1.363, 7.705, 19.539], [-0.454, 5.135, 19.539], [4.089, 7.705, 19.539], [-4.089, 7.705, 19.539], [0.455, 10.276, 19.539], [2.272, 8.99, 21.762], [3.181, 6.42, 21.762], [-1.363, 11.56, 21.762], [-0.454, 8.99, 21.762], [0.455, 6.42, 21.762], [1.363, 3.85, 21.762], [-3.18, 8.99, 21.762], [-2.271, 6.42, 21.762]]}, "structure_relaxed_by_DFT": {"cell_angstrom": [[3.635, 5.14, 0.0], [-7.269, 5.14, 0.0], [0.0, 0.0, 27.262]], "elements": ["O", "O", "O", "Sr", "Sr", "Sr", "O", "O", "O", "Sr", "Sr", "Sr", "O", "O", "O", "Sr", "Sr", "Sr", "O", "O", "O", "Sr", "Sr", "Sr", "O", "O", "O", "Sr", "Sr", "Sr", "Mo", "Mo", "Mo", "Mo", "Mo", "Mo", "Mo", "Mo", "Mo", "Mo", "Mo", "Mo", "Mo", "Mo", "Mo", "Mo", "Mo", "Mo", "Mo", "Mo", "Mo", "Mo", "Mo", "Mo", "Mo", "Mo", "Mo", "Mo", "Mo", "Mo", "Mo", "Mo"], "positions_angstrom": [[-3.635, 7.71, 5.587], [-0.0, 2.57, 5.587], [-0.0, 7.71, 5.587], [-3.636, 5.14, 5.5], [3.634, 5.14, 5.5], [-0.001, 5.14, 5.5], [-1.818, 5.14, 7.137], [-5.453, 5.14, 7.137], [1.816, 5.14, 7.137], [-1.818, 7.71, 7.178], [1.817, 2.57, 7.178], [-1.818, 2.57, 7.178], [-3.635, 7.71, 9.046], [0.0, 2.57, 9.046], [-3.635, 2.57, 9.046], [-3.635, 5.14, 9.046], [0.0, 0.0, 9.046], [0.0, 5.14, 9.046], [-1.817, 5.141, 10.81], [-5.435, 5.108, 10.788], [1.801, 5.172, 10.788], [-1.831, 7.694, 10.906], [1.818, 2.57, 10.853], [-1.803, 2.586, 10.909], [-3.756, 7.698, 12.673], [0.12, 2.582, 12.67], [-3.629, 2.569, 12.924], [-3.655, 5.099, 12.523], [0.002, 0.001, 12.457], [0.022, 5.181, 12.522], [1.296, 7.63, 14.916], [2.26, 5.106, 15.216], [-2.251, 10.313, 15.216], [-1.293, 7.795, 14.921], [-0.478, 5.09, 15.282], [4.052, 7.668, 14.698], [-4.051, 7.754, 14.7], [0.486, 10.328, 15.282], [2.312, 8.944, 17.244], [3.161, 6.444, 17.251], [-1.394, 11.618, 17.256], [-0.434, 8.971, 17.246], [0.443, 6.45, 17.246], [1.403, 3.801, 17.256], [-3.155, 8.977, 17.252], [-2.303, 6.479, 17.242], [1.368, 7.711, 19.478], [2.276, 5.14, 19.478], [-2.267, 10.281, 19.478], [-1.358, 7.711, 19.478], [-0.45, 5.14, 19.478], [4.094, 7.711, 19.478], [-4.084, 7.711, 19.478], [0.459, 10.281, 19.478], [2.276, 8.996, 21.701], [3.185, 6.426, 21.701], [-1.358, 11.566, 21.701], [-0.45, 8.996, 21.701], [0.459, 6.426, 21.701], [1.368, 3.855, 21.701], [-3.176, 8.996, 21.701], [-2.267, 6.426, 21.701]]}, "notes_on_the_results": {"warnings": ["The ceramic's top, from which the height is taken, is at its highest O, and 0.33 Å above the bare face's. Of the atoms in its outer 1 Å, 3 of 3 O have risen by 0.17 to 0.42 Å and 1 of 3 Sr has sunk by 0.13 Å. The rest have kept their heights within 0.1 Å."]}, "run_times": ["search of a film's placings with PET-MAD (62 atoms): 42 s on 16 vCPUs (AMD EPYC).", "r²SCAN+rVV10 relaxation of a slab, 5 runs (30 to 62 atoms): 32 to 227 s each on 16 vCPUs (AMD EPYC, Intel Xeon).", "r²SCAN+rVV10 levels of a slab (62 atoms): 65 s on 16 vCPUs (AMD EPYC)."]}